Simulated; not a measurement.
{"formula": "NiFe2Se4", "space_group": "Cm", "property": "plasma frequency and Fermi velocity", "method": {"name": "r²SCAN", "program": "The DFT code and BoltzTraP2 26.3.1", "known_error": "In our tests on 28 metals, its plasma frequencies missed the measured ones by 13% in the median and were mostly too high, most of all in the magnets Fe and FeSn, at 1.7 and 2.6 times the measured."}, "notes": ["BoltzTraP2 interpolated the bands from 1226 irreducible k-points. The sums over the Fermi surface are at 300 K, without spin–orbit coupling. The plasma frequency is Drude's, unscreened. All electrons are taken to have one mean free path λ, which isn't calculated. Correlations that make electrons heavier are left out.", "These are the figures of the magnetic order that is given, and can change much with that order.", "The remaining notes are on the crystal's structure and ground state.", "Without a U, r²SCAN can turn an insulating sulfide or selenide with moments into a metal, as r²SCAN did GaV₄S₈ in our tests, though most such metals had no gap in HSE06 either.", "r²SCAN can give a metal moments that are too large, or that the real one lacks, and can choose the wrong order."], "values": {"plasma_frequency_eV": 2.22, "rms_fermi_velocity_1e5_m_per_s": 2.88, "resistivity_times_mean_free_path_1e-16_ohm_m2": 32.8, "lowest_plasma_frequency_eV": 1.93, "highest_plasma_frequency_eV": 2.5, "resistivity_times_mean_free_path_along_best_axis_1e-16_ohm_m2": 25.1, "resistivity_times_mean_free_path_along_worst_axis_1e-16_ohm_m2": 43.6, "spin_polarisation_of_current_percent": 58}, "structure": {"cell": {"a": 12.952, "b": 3.602, "c": 6.238, "beta": 117.1}, "sites": [["Ni", "2a", 0, 0, 0], ["Fe", "2a", 0.2603, 0, 0.2873], ["Fe", "2a", 0.5217, 0, 0.5807], ["Se", "2a", 0.1474, 0, 0.8402], ["Se", "2a", 0.3771, 0, 0.7337], ["Se", "2a", 0.6221, 0, 0.3005], ["Se", "2a", 0.8958, 0, 0.2561]], "relaxed_in": "r²SCAN", "starting_structure": "a calculated one from the Alexandria database"}, "ground_state": {"method": "r²SCAN", "program": "dft", "energy_above_hull_meV_per_atom": 84, "magnetic_order": "ferrimagnetic"}, "notes_on_the_results": {"notes": ["The plasma frequency is 2.50 eV along b, 2.19 at 12° from a and 1.93 at 12° from the normal to the ab plane, with a root mean square of 2.22.", "The resistivity times λ is 25.1 × 10⁻¹⁶ Ω m² along b, 34.9 at 2° from the normal to the bc plane and 43.6 at 2° from c, with a harmonic mean of 32.8.", "The mean plasma frequency is 1.97 eV for the majority spin and 1.01 eV for the minority spin, which add in squares. In these sums the two spins have 0.23 and 0.19 states per eV and atom, with root-mean-square velocities of 3.44 and 1.98 × 10⁵ m/s. With one relaxation time, the current's spin polarisation is 58%, in favour of the majority spin."]}, "run_times": {"this_property": ["r²SCAN single point with band energies, 6 runs (7 atoms, 768 k-points, spin-polarised): from 53 s (bands at 176 k-points) to 2.0 min (bands at 434 k-points) on 16 vCPUs (Intel Xeon), summing to 7.6 min.", "BoltzTraP2, band interpolation and Boltzmann transport, 3 runs (7 atoms): from 5 s (9 bands, 176 irreducible k-points) to 12 s (10 bands, 1,226 irreducible k-points) on 4 vCPUs (Intel Xeon), summing to 22 s.", "Together these used 2.1 vCPU-hours."]}}